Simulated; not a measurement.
{"formula": "BaCoSi2", "space_group": "R-3m", "property": "electric field gradients and quadrupole couplings", "method": {"name": "r²SCAN", "program": "dft", "known_error": "In our tests on 74 crystals, none a known magnet or with a U, 83 quadrupole couplings lay typically 10% from the measured ones, but small ones can be far off, and in four salts with nearly degenerate d orbitals Fe's Mössbauer splittings were mostly 1.6 to 3 times too large."}, "notes": ["The gradients are for atoms at rest. Vzz is the tensor's principal value of largest size. A coupling is the size of eQVzz/h, for the isotope's tabulated quadrupole moment Q (Stone, IAEA, INDC(NDS)-0833, 2021).", "The gradients are those of the magnetic state, whose order, uneven filling of the orbitals or slight distortion can give a site a gradient or an asymmetry that the structure's symmetry forbids. Where it makes a site's atoms differ, the largest is given. An NQR line leaves out the hyperfine field of that order, which would split it.", "The remaining notes are on the crystal's structure and ground state.", "r²SCAN puts the magnetic metals Cr, Fe and Co too low in energy beside many of their compounds, so one that has been made can seem unstable, most of all where that element is among its competing phases.", "r²SCAN can give a metal moments that are too large, or that the real one lacks, and can choose the wrong order."], "caution": "Some of these results are doubtful; see the notes after them.", "structure": {"cell": {"a": 3.933, "c": 18.134}, "sites": [["Ba", "3a", 0, 0, 0], ["Co", "3b", 0, 0, 0.5], ["Si", "6c", 0, 0, 0.1974]], "relaxed_in": "r²SCAN", "starting_structure": "a calculated one from the Alexandria database"}, "values": {"sites": {"Ba": {"Vzz_1e21_V_per_m2": -11.9, "asymmetry": 0.0, "isotope": "137Ba", "quadrupole_coupling_size_MHz": 68.0, "highest_NQR_line_MHz": 34.0}, "Co": {"Vzz_1e21_V_per_m2": 4.41, "asymmetry": 0.0, "Vzz_axis": "along c", "isotope": "59Co", "quadrupole_coupling_size_MHz": 44.8, "highest_NQR_line_MHz": 9.59}, "Si": {"Vzz_1e21_V_per_m2": 2.6, "asymmetry": 0.0}}}, "ground_state": {"method": "r²SCAN", "program": "dft", "energy_above_hull_meV_per_atom": 88, "magnetic_order": "antiferromagnetic"}, "notes_on_the_results": {"notes": ["By Löwdin's projections, Co's d orbitals hold 8.03 electrons, and dxy + dx²−y² − (dxz + dyz)/2 − dz² is −0.04, with z along the axis of Vzz. These counts move charge from anions to cations, so they compare only between sites with like neighbours, and to about 0.03 electron. A positive imbalance makes Vzz more positive, but uneven p orbitals, which aren't counted, often outweigh it.", "At Ba and Si, a coarser mesh of k-points may change the gradient by up to a quarter, or by 0.04 × 10²¹ V/m² where it is small.", "The remaining notes are on the crystal's structure and ground state.", "Another structure of this formula, one from Alexandria in space group Pmmn, lies 44 meV per atom below the crystal."]}, "run_times": {"this_property": ["r²SCAN single point with electric field gradients, 2 runs (8 atoms, spin-polarised): 21 s (1,352 k-points) and 33 s (2,646 k-points) on 16 vCPUs (Intel Xeon).", "r²SCAN single point (8 atoms, 675 k-points, spin-polarised): 14 s on 16 vCPUs (Intel Xeon).", "Together these used 18 vCPU-minutes."]}}